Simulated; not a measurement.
{"material": "amorphous SiO₂/largely crystalline HfO₂ with an oxide layer of 75% Te and 25% Ga", "family": "dipole layers between amorphous silica and largely crystalline hafnia", "design": {"dopant": "Ga", "codopant": "Te", "share": 75}, "added_cations_1e14_per_cm2": {"Ga": 1.81, "Te": 5.44}, "method": "Learned potentials made this structure. NEP89 quenched the two films, and PET-MAD relaxed them, and then, with every mass set to 25 u, melted the middle of the stack at 5000 K, held it at 3200 K for 4.5 ps, cooled it to 1400 K in 9 ps and then to 100 K, and relaxed it. r²SCAN at 500 eV (PAW, Γ point, dipole correction) then relaxed it for up to 12 steps, towards 0.12 eV/Å. Atoms tagged 0 stayed where the potentials put them, and those tagged 2 moved as one body. The undoped stacks' and crystalline oxides' values were calculated beforehand in the DFT code, with the same PAW files. A threshold shift is the vacuum step of a blank, which is the same stack with a layer of HfO₂, less this stack's.", "check_against_measurements": "This method missed its check: for six elements, differences between mean shifts were 0.32 V off, where 0.25 was allowed and predicting no change gives 0.44. That supports a large change's direction, and not its size. The other quantities are unchecked. No measured shift was compared for Ga. No measured shift was compared for Te.", "limits": "There is no silicon channel, gate metal or fixed charge, and the layer was put at the interface by hand. The potentials have no explicit long-range electrostatics. PET-MAD's energies favour large dipoles more than r²SCAN's do, so it probably exaggerates differences between layers. The slab's free faces can set its gap. The melt's height is fixed by an assumed volume for each oxide, which the added thickness mostly repeats.", "note": "This is one small glass. Its step scatters from glass to glass by 0.6 to 1.2 V, depending on the layer, so only the mean of many is a prediction. A state's shares are as the DFT code divides it among the atoms, and another division would give other shares.", "zero_of_the_shifts": "The blank only adds HfO₂ to HfO₂, which should shift nothing, yet its vacuum step lies 0.26 ± 0.05 V from that of the stack with no layer, for an unknown cause. So the zero of these shifts is unsure by about that much, and those from the blank were mostly more negative than the measured ones.", "threshold_shift_of_all_cells_V": {"mean": -0.64, "standard_error": 0.068, "cells": 127, "mean_from_the_stack_with_no_layer": -0.374}, "r2SCAN": {"vacuum_step_hafnia_less_silica_eV": -1.344, "slab_gap_eV": 3.515, "highest_filled_state_shares": {"O": 0.74, "Si": 0.02, "Hf": 0.02, "Te": 0.22, "Ga": 0.0}, "lowest_empty_state_shares": {"O": 0.48, "Si": 0.02, "Hf": 0.04, "Te": 0.45, "Ga": 0.0}, "threshold_shift_V": 0.375, "largest_force_left_eV_per_angstrom": 0.059, "dopants": {"Ga": {"effective_coordination_number": 4.43, "oxygen_bond_angstrom": 1.894, "share_of_its_oxygens_on_Si": 0.0, "share_of_its_oxygens_on_Hf": 0.78}, "Te": {"effective_coordination_number": 3.22, "oxygen_bond_angstrom": 1.92, "share_of_its_oxygens_on_Si": 0.4, "share_of_its_oxygens_on_Hf": 0.45}}, "Si_O_Si_bridges": 44, "oxygens_on_one_Si": 8, "O_O_bonds": 0}, "structure_from_the_learned_potentials": {"cell_angstrom": [10.5, 10.5, 30.0], "elements": "O O O Si O O Si O O Si Si Si O O Si Si O Si O Si O Si Si Si O O Si O Si O O O Si Si O O Si O O Si O O Si O O O O O O O O O O Si O Si Si O O Si O O O O O O O O Si O O O O Hf Hf O O O O O O O O Hf Hf O O Hf O O O Hf O O O O Hf Hf O O O O Hf O Hf O O O Hf O Hf Hf O O O O O Hf Hf Hf O O O Hf Hf O O Hf O Hf O O O Hf O Hf O O O O Hf O Hf O O O O O O Te Te Te O O Te O Ga O O Ga O O Te O Te O O", "tags": "01101111001111000100001000001101110101111011110100001100111001111000101021211221222121121211111111222211122221221211122112212211122222112112221111111111111111111111111", "positions_angstrom": [[9.99, 1.163, 5.527], [6.11, 1.117, 11.091], [3.862, 1.284, 12.61], [6.334, 0.602, 7.317], [10.343, 8.304, 9.501], [7.188, 5.876, 10.53], [6.979, 5.798, 12.177], [2.434, 8.863, 9.38], [8.33, 4.993, 8.02], [7.31, 4.896, 9.284], [9.553, 1.819, 11.639], [3.986, 8.583, 9.813], [7.307, 9.312, 11.158], [0.077, 2.542, 10.608], [10.016, 8.405, 7.908], [2.273, 7.023, 7.137], [2.165, 5.665, 6.239], [6.796, 8.928, 12.669], [5.89, 4.426, 8.603], [10.462, 2.546, 6.316], [2.137, 4.033, 8.308], [7.879, 7.685, 6.094], [2.946, 6.465, 11.619], [8.198, 4.75, 6.403], [9.816, 9.944, 7.407], [5.176, 10.099, 6.765], [4.969, 8.501, 6.987], [7.59, 0.715, 6.298], [8.827, 3.953, 13.706], [8.377, 3.556, 9.748], [8.616, 7.689, 7.531], [3.792, 3.882, 14.739], [9.991, 3.325, 9.293], [1.188, 8.555, 10.37], [2.608, 6.528, 8.662], [8.381, 5.323, 12.914], [9.007, 10.452, 6.082], [0.987, 8.98, 17.439], [2.614, 5.097, 10.788], [7.255, 0.226, 10.311], [2.037, 10.281, 13.734], [3.49, 7.952, 6.542], [4.863, 0.319, 11.772], [1.029, 9.837, 11.311], [8.673, 0.89, 10.645], [10.309, 4.084, 14.413], [8.546, 9.016, 5.33], [8.684, 2.799, 12.586], [6.987, 0.029, 8.682], [0.841, 7.789, 7.186], [8.214, 6.169, 5.56], [1.482, 3.083, 5.955], [4.1, 7.392, 10.924], [3.032, 1.055, 13.996], [6.249, 7.796, 6.249], [5.566, 3.624, 7.204], [1.846, 5.177, 9.365], [1.479, 7.628, 15.05], [10.334, 0.979, 12.786], [2.477, 4.132, 6.723], [10.492, 2.224, 7.899], [9.279, 7.743, 15.941], [4.292, 10.012, 10.502], [1.535, 7.315, 11.393], [5.71, 4.925, 12.572], [5.664, 2.043, 7.517], [4.088, 3.887, 6.576], [4.992, 8.235, 8.576], [0.687, 10.128, 12.852], [6.736, 4.058, 6.156], [0.221, 4.85, 9.428], [9.41, 3.754, 5.973], [3.608, 0.428, 22.656], [8.804, 0.283, 20.487], [2.196, 5.685, 23.141], [1.194, 2.706, 17.054], [2.486, 9.137, 21.027], [8.816, 2.186, 24.621], [8.818, 9.182, 24.622], [2.519, 5.704, 20.99], [1.08, 0.436, 22.856], [6.332, 3.937, 22.856], [0.759, 9.186, 24.668], [2.417, 7.439, 16.837], [10.112, 0.435, 24.248], [1.254, 5.846, 17.335], [5.068, 5.7, 20.809], [2.197, 9.185, 23.141], [2.587, 3.946, 19.045], [8.817, 5.687, 24.623], [6.99, 2.336, 17.166], [6.438, 2.259, 19.212], [7.81, 2.225, 20.978], [4.607, 0.894, 18.329], [7.929, 5.671, 20.941], [4.9, 9.32, 20.254], [3.921, 7.428, 20.494], [1.222, 2.364, 19.174], [8.86, 7.43, 22.664], [3.566, 9.183, 24.614], [8.86, 0.431, 22.665], [0.758, 2.186, 24.669], [0.994, 9.006, 19.54], [5.191, 7.262, 18.84], [1.321, 5.562, 19.276], [6.332, 0.438, 22.856], [3.607, 3.932, 22.658], [1.079, 3.935, 22.853], [4.86, 7.435, 24.243], [0.101, 7.059, 19.811], [7.448, 9.186, 23.149], [2.195, 2.186, 23.141], [7.516, 9.097, 20.985], [6.006, 2.186, 24.669], [4.083, 0.731, 15.218], [7.733, 3.692, 14.899], [6.817, 5.254, 17.111], [4.859, 0.434, 24.241], [10.112, 3.935, 24.247], [6.453, 5.638, 19.204], [2.373, 2.211, 20.958], [1.082, 7.434, 22.855], [6.333, 7.437, 22.858], [3.925, 3.937, 20.556], [4.86, 3.935, 24.242], [6.007, 5.685, 24.67], [5.261, 3.942, 19.015], [6.431, 8.957, 18.867], [0.049, 4.052, 19.904], [7.447, 2.186, 23.148], [3.565, 2.183, 24.612], [3.567, 5.686, 24.613], [0.76, 5.684, 24.668], [10.112, 7.434, 24.247], [10.193, 9.308, 21.082], [8.878, 7.616, 20.575], [3.609, 7.431, 22.656], [2.086, 0.378, 19.154], [10.053, 1.45, 19.543], [8.857, 3.934, 22.665], [7.447, 5.686, 23.15], [6.006, 9.188, 24.669], [3.689, 0.448, 20.5], [7.664, 7.342, 18.97], [2.496, 7.458, 19.019], [7.615, 9.437, 14.001], [5.358, 9.68, 12.837], [9.354, 9.304, 18.869], [1.923, 2.176, 14.442], [10.275, 7.316, 14.411], [8.062, 3.879, 16.84], [4.661, 5.504, 14.419], [7.815, 3.89, 19.093], [3.764, 9.083, 17.028], [7.262, 0.097, 15.553], [3.736, 6.328, 15.938], [9.688, 9.173, 17.06], [7.173, 0.372, 19.202], [9.06, 0.134, 16.096], [8.848, 3.9, 20.685], [6.786, 7.328, 12.729], [3.248, 6.167, 13.174], [3.284, 0.371, 17.029], [6.725, 9.341, 16.856], [1.613, 3.751, 15.478], [4.958, 2.051, 20.687], [10.228, 8.958, 13.445]]}, "structure_after_r2SCAN": {"cell_angstrom": [10.5, 10.5, 30.0], "elements": "O O O Si O O Si O O Si Si Si O O Si Si O Si O Si O Si Si Si O O Si O Si O O O Si Si O O Si O O Si O O Si O O O O O O O O O O Si O Si Si O O Si O O O O O O O O Si O O O O Hf Hf O O O O O O O O Hf Hf O O Hf O O O Hf O O O O Hf Hf O O O O Hf O Hf O O O Hf O Hf Hf O O O O O Hf Hf Hf O O O Hf Hf O O Hf O Hf O O O Hf O Hf O O O O Hf O Hf O O O O O O Te Te Te O O Te O Ga O O Ga O O Te O Te O O", "tags": "01101111001111000100001000001101110101111011110100001100111001111000101021211221222121121211111111222211122221221211122112212211122222112112221111111111111111111111111", "positions_angstrom": [[9.99, 1.163, 5.527], [6.118, 1.204, 11.01], [3.761, 1.439, 12.317], [6.334, 0.602, 7.317], [10.324, 8.328, 9.5], [7.12, 5.981, 10.421], [6.826, 5.9, 12.044], [2.411, 8.885, 9.332], [8.33, 4.993, 8.02], [7.31, 4.896, 9.284], [9.495, 1.902, 11.543], [3.964, 8.63, 9.769], [7.23, 9.347, 11.079], [0.074, 2.601, 10.557], [10.016, 8.405, 7.908], [2.273, 7.023, 7.137], [2.165, 5.665, 6.239], [6.648, 8.998, 12.557], [5.89, 4.426, 8.603], [10.462, 2.546, 6.316], [2.137, 4.033, 8.308], [7.879, 7.685, 6.094], [2.898, 6.55, 11.606], [8.198, 4.75, 6.403], [9.816, 9.944, 7.407], [5.176, 10.099, 6.765], [4.969, 8.501, 6.987], [7.59, 0.715, 6.298], [8.662, 4.058, 13.478], [8.367, 3.578, 9.746], [8.616, 7.689, 7.531], [3.729, 4.019, 14.805], [9.98, 3.364, 9.244], [1.168, 8.647, 10.343], [2.608, 6.528, 8.662], [8.258, 5.444, 12.719], [9.007, 10.452, 6.082], [0.813, 9.202, 17.015], [2.52, 5.176, 10.8], [7.25, 0.268, 10.273], [1.972, 10.471, 13.616], [3.49, 7.952, 6.542], [4.81, 0.44, 11.603], [1.012, 9.992, 11.197], [8.685, 0.899, 10.569], [10.106, 4.214, 14.218], [8.546, 9.016, 5.33], [8.54, 2.874, 12.4], [6.987, 0.029, 8.682], [0.841, 7.789, 7.186], [8.214, 6.169, 5.56], [1.482, 3.083, 5.955], [4.054, 7.477, 10.916], [2.939, 1.3, 13.709], [6.249, 7.796, 6.249], [5.566, 3.624, 7.204], [1.823, 5.195, 9.344], [1.386, 7.732, 14.644], [10.261, 1.121, 12.726], [2.477, 4.132, 6.723], [10.492, 2.224, 7.899], [9.181, 7.858, 15.598], [4.297, 10.104, 10.333], [1.51, 7.448, 11.417], [5.581, 4.992, 12.409], [5.664, 2.043, 7.517], [4.088, 3.887, 6.576], [4.992, 8.235, 8.576], [0.626, 10.284, 12.731], [6.736, 4.058, 6.156], [0.195, 4.892, 9.358], [9.41, 3.754, 5.973], [3.42, 0.642, 22.21], [8.613, 0.5, 20.046], [2.007, 5.899, 22.695], [1.089, 2.916, 16.627], [2.287, 9.349, 20.584], [8.628, 2.4, 24.174], [8.63, 9.396, 24.175], [2.319, 5.922, 20.55], [0.892, 0.649, 22.409], [6.143, 4.15, 22.41], [0.57, 9.4, 24.221], [2.293, 7.664, 16.441], [9.924, 0.648, 23.802], [1.106, 6.062, 16.891], [4.867, 5.917, 20.374], [2.008, 9.399, 22.695], [2.383, 4.163, 18.613], [8.629, 5.9, 24.177], [6.817, 2.514, 16.809], [6.218, 2.466, 18.819], [7.619, 2.441, 20.549], [4.36, 1.151, 17.967], [7.735, 5.882, 20.502], [4.7, 9.544, 19.844], [3.727, 7.654, 20.065], [1.018, 2.58, 18.747], [8.671, 7.643, 22.217], [3.378, 9.397, 24.168], [8.672, 0.644, 22.218], [0.569, 2.4, 24.222], [0.799, 9.216, 19.106], [4.998, 7.491, 18.429], [1.129, 5.782, 18.832], [6.144, 0.651, 22.409], [3.418, 4.146, 22.211], [0.89, 4.149, 22.407], [4.671, 7.649, 23.796], [-0.087, 7.274, 19.379], [7.26, 9.4, 22.702], [2.006, 2.4, 22.694], [7.324, 9.298, 20.538], [5.817, 2.399, 24.223], [3.996, 1.047, 14.941], [7.508, 3.788, 14.605], [6.651, 5.427, 16.7], [4.671, 0.648, 23.795], [9.924, 4.148, 23.801], [6.242, 5.861, 18.769], [2.162, 2.431, 20.518], [0.893, 7.648, 22.408], [6.145, 7.65, 22.411], [3.718, 4.16, 20.118], [4.671, 4.149, 23.796], [5.818, 5.898, 24.224], [5.059, 4.156, 18.594], [6.247, 9.17, 18.476], [-0.159, 4.278, 19.454], [7.258, 2.4, 22.701], [3.376, 2.397, 24.165], [3.378, 5.9, 24.166], [0.571, 5.898, 24.221], [9.924, 7.648, 23.8], [9.999, 9.525, 20.641], [8.69, 7.82, 20.126], [3.42, 7.645, 22.21], [1.871, 0.601, 18.73], [9.841, 1.681, 19.099], [8.669, 4.147, 22.218], [7.259, 5.9, 22.703], [5.818, 9.401, 24.222], [3.493, 0.672, 20.061], [7.475, 7.544, 18.527], [2.306, 7.665, 18.593], [7.503, 9.535, 13.836], [5.236, 9.808, 12.71], [9.145, 9.513, 18.444], [1.844, 2.474, 13.993], [10.163, 7.424, 14.075], [7.894, 4.045, 16.499], [4.643, 5.587, 14.364], [7.6, 4.099, 18.682], [3.593, 9.344, 16.66], [7.106, 0.346, 15.213], [3.746, 6.582, 15.762], [9.509, 9.361, 16.639], [6.954, 0.59, 18.81], [8.886, 0.372, 15.769], [8.652, 4.121, 20.249], [6.59, 7.406, 12.639], [3.22, 6.213, 13.139], [3.081, 0.611, 16.646], [6.543, 9.603, 16.489], [1.52, 3.991, 15.112], [4.749, 2.28, 20.296], [10.119, 9.126, 13.252]]}, "run_times": ["melt and quench of 2 cells with the learned potential PET-MAD, 64 runs (167 atoms): 2,304 to 5,700 s each on 4 vCPUs (AMD EPYC, Intel Xeon).", "r²SCAN relaxation, 128 runs (167 atoms): 124 to 1,288 s each on 16 vCPUs (AMD EPYC, Intel Xeon).", "HSE06 single point, 3 runs (167 atoms): 437 to 602 s each on 16 vCPUs (AMD EPYC)."]}